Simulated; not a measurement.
{"formula": "MnScInTe3", "space_group": "Cmcm", "property": "Bader charges", "method": {"name": "r²SCAN+rVV10, with Bader's analysis of the density", "program": "our DFT code", "known_error": "In our tests on over 100 crystals, our DFT code's and VASP's mean charges of an element differed by 0.01 e in the median, and by about 0.3 e at most, in perchlorates, where our DFT code's match a calculation with all the electrons."}, "notes": ["A Bader charge is not an oxidation state: in a salt it's usually smaller, and in an alloy it also counts how the atoms share the space.", "Our own script averages the atoms' charges, and gives any maximum of the density on a bond between two like atoms of a non-metal or metalloid to those atoms.", "The values leave out spin–orbit coupling.", "The remaining notes are on the crystal's structure and ground state.", "A non-collinear magnetic order, of which none was calculated, may be lower.", "Without a U, the gap in r²SCAN+rVV10 of a compound with moments on an open d shell can be several times too narrow.", "r²SCAN+rVV10 can choose the wrong magnetic order, or give one to a crystal that really has none."], "structure": {"cell": {"a": 4.205, "b": 14.906, "c": 11.136}, "sites": [["Mn", "4c", 0, 0.4596, 0.25], ["Sc", "4a", 0, 0, 0], ["In", "4c", 0, 0.7565, 0.25], ["Te", "4c", 0, 0.0731, 0.25], ["Te", "8f", 0, 0.365, 0.0474]], "relaxed_in": "r²SCAN+rVV10", "starting_structure": "a calculated one from the Open Quantum Materials Database"}, "values": {"mean_charges_e": {"Mn": 0.84, "Sc": 1.68, "In": 0.58, "Te": -1.03}, "mean_basin_volumes_Å3": {"Mn": 14.8, "Sc": 12.0, "In": 28.5, "Te": 39.7}}, "ground_state": {"method": "r²SCAN+rVV10", "program": "our DFT code", "energy_above_hull_meV_per_atom": 37, "magnetic_order": "antiferromagnetic"}, "run_times": {"this_property": ["Our DFT code, r²SCAN+rVV10 single point with Bader charges (24 atoms, 60 k-points, spin-polarised): 56 s on 16 vCPUs (AMD EPYC)."]}}